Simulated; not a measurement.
{"step": "(CH3)3CNH2* → CH3C(CH2)(CH3)NH2* + H*", "covered_by": "hfac*, 3 in the cell, or 1.9 a nm²", "abbreviations": {"hfac": "hexafluoroacetylacetonate, C5HO2F6"}, "face": "Ir(111)", "about": "Part of a network of reactions for the thermal atomic layer deposition of Ir on itself. The slab was cut from the crystal at rev-vdW-DF2's lattice (a = 3.859 Å), and is 11.1 Å thick, with its lowest 67% of atoms held. In rev-vdW-DF2's tests of this slab with Cl, CO and an adatom, a finer k-mesh than the energies' moved an energy of adsorption by up to 0.02 eV (1.0%), a wider cell (where the site was the same) by 0.05 eV (2.3%), and more held layers by 0.06 eV (2.9%), where the percentages are of those energies' mean size.", "method": "Plane-wave PAW DFT in our DFT code. rev-vdW-DF2 made the structures and vibrations, from starts that learned potentials proposed, and r²SCAN+rVV10, optB88-vdW and RPBE are single points on those structures. optB88-vdW is close kin to rev-vdW-DF2, so their agreement shows little. RPBE has no dispersion, so it binds large fragments too weakly, to the slab and to each other. A star marks what is adsorbed. Energies are electronic, with no zero-point energy unless they say so. PET-MAD ran with D3 dispersion. The slab is Ir150, with its lowest 100 atoms held, in a cell of 1.61 nm² by 30 Å, with a dipole correction. Its k-mesh is 2×2 shifted for structures and 3×3 shifted for energies, which are extrapolated from a Gaussian smearing of 0.2 eV. Each energy had a search for lower electronic states. rev-vdW-DF2's also tested for a magnet, and the other methods have spin only where it found one. In a bond or a structure the slab's atoms are marked (s) and the layer's (l), and z is from the slab's highest atom under the layer alone. Atoms count as bonded within 1.22 times the sum of their covalent radii plus 0.1 Å, and hollows of different stacking aren't told apart. Wavenumbers are with the slab held still, so by the reduced mass the stretch of a bond to one of its atoms is too low, by up to about half where that atom is much the lighter. The layer is held still too, so the stretch of a heavy atom's bond to one of its light atoms can be several times too low. The layer's copies are spectators, and whatever the equation names is added to them. Every structure has that same count, which stay whole on the slab but are arranged anew, and its energy is taken against the layer alone, as its own search arranged it, which needn't be the lowest way. What is added can squeeze the spectators into the rest of a small cell, which can cost more than on a wide face at this coverage. Only a metal atom that is added, bare or in a complex, may bond to spectators, and not if one of its ligands is their like. Any other bond to one counts as another species, and so as another step. Whether such a layer would form, or last at a process's temperature, isn't tested here. Each reactant and product is at its lowest found, in a cell of its own with the whole layer.", "the_layer_alone_in_rev-vdW-DF2": {"copies_by_their_bonds": {"C to 1 Ir (×2); O to 1 Ir (×2)": 3}}, "search": "The learned potential PET-MAD began 18 scans and 40 guesses with the bonds half made, tried tops in 64 further arrangements of the spectators, and refined the lowest. DFT tried 2 of its lowest paths, and a lower one may exist. Moves between sites, of the spectators too, are taken to be faster than the step.", "known_errors": ["Against 15 barriers of small molecules on Ru, Rh, Ir and NiAl, derived from measurements (three are those of functionals that match molecular beams, one of them RPBE), the mean absolute error was 0.41 eV (46% of the mean size) in rev-vdW-DF2, 0.50 (55%) in r²SCAN+rVV10, 0.35 (39%) in optB88-vdW and 0.16 (18%) in RPBE. On average rev-vdW-DF2 put the 7 from the gas 0.56 eV (77%) too low, the 5 splittings on the surface 0.29 eV (31%) too low and the 3 recombinations 0.28 eV (22%) too high. In rev-vdW-DF2, 29 differences between them of over 0.2 eV (0.87 on average) were 58% off, and 86% had the right sign. So rev-vdW-DF2 missed our pass mark (0.2 eV and 25%, with differences under 50% off and 85% right in sign). RPBE met it. Trends between faces are barely tested. No measured case had a halogen, a precursor or a large ligand, or was on Mo or a silicide.", "That check is of clean faces. Among spectators only two values were checked, water's binding among O on Ru and CO's barrier to burning among O on Rh (with 0.44 of a layer, against the measured 0.5), and the mean absolute error was 0.18 eV (20% of the mean size) in rev-vdW-DF2, 0.33 (37%) in r²SCAN+rVV10, 0.18 (21%) in optB88-vdW and 0.27 (30%) in RPBE. These are too few for a pass.", "A lower arrangement may exist. A fragment that is no step's reactant has seldom had such a start.", "Of 161 random states and tops on covered faces, a search twice as long from another seed found one lower by over 0.1 eV for 29 (18%), by 1.12 eV at most, and only a higher one for 25. It found one for 1 of the 2 that had none.", "In 14 random cases with no spin in the narrower cells, VASP's r²SCAN+rVV10 gave the saddles' heights over their two ends within 0.008 eV of this program's on average (1.0% of their mean size), and 0.04 eV at worst."], "outcome": "The top is a saddle that was converged on DFT's forces, with a negative curvature along its mode. DFT relaxations from its two sides gave the structures before and after it. Those could stop at 0.05 eV/Å, so either may be a shelf and no true minimum.", "top_above_the_reactants_eV": {"covered": {"rev-vdW-DF2": 0.59, "r²SCAN+rVV10": 0.53, "optB88-vdW": 0.71, "RPBE": 0.84, "range": "0.31 eV, 46% of their mean size (0.18 eV without RPBE)"}, "clean": {"rev-vdW-DF2": 0.63, "r²SCAN+rVV10": 0.56, "optB88-vdW": 0.75, "RPBE": 0.9}}, "top_above_the_free_molecule_eV": {"covered": {"rev-vdW-DF2": -1.35, "r²SCAN+rVV10": -1.84, "optB88-vdW": -1.39, "RPBE": 1.0, "range": "2.84 eV, 204% of their mean size (0.49 eV without RPBE)", "signs": "differ, but only by RPBE's"}, "clean": {"rev-vdW-DF2": -0.94, "r²SCAN+rVV10": -1.27, "optB88-vdW": -0.87, "RPBE": 0.47}}, "rise_of_the_top_from_the_clean_face_eV": {"rev-vdW-DF2": -0.41, "r²SCAN+rVV10": -0.56, "optB88-vdW": -0.52, "RPBE": 0.53, "range": "1.09 eV, 216% of their mean size (0.15 eV without RPBE)", "signs": "differ, but only by RPBE's"}, "rates": {"about": "By transition-state theory, at kT/h over the highest in free energy of the top and the two sides, with no tunnelling, diffusion or count of equivalent paths. Where two fragments meet, a constant is per site, and is to be multiplied by both coverages. The adsorbate's atoms vibrate harmonically on a rigid slab, with imaginary modes and those under 50 cm⁻¹ raised to that, which understates the entropy of what is loosely bound. They leave out the layer's own vibrations and the entropy of its arrangements. The products apart have no energy here, so no rise to them is counted.", "°C": [200, 300, 400], "forward": {"rev-vdW-DF2_zero_point_change_to_the_top_eV": -0.12, "rev-vdW-DF2_prefactor_over_the_top_at_300_°C_per_s": "2.2e+12", "log10_rate_constant_per_s": {"rev-vdW-DF2": [7.3, 8.2, 8.8], "r²SCAN+rVV10": [7.9, 8.7, 9.3], "optB88-vdW": [6.0, 7.2, 8.0], "RPBE": [4.7, 6.0, 7.0], "range": [3.2, 2.7, 2.3], "range_without_RPBE": [1.9, 1.5, 1.3]}}, "from_the_gas": {"about": "Of an ideal gas that is trapped at every collision, and then either leaves or takes this step, on 15 sites a nm². It assumes a free way to where the path begins, which may be a ready hole in the layer, so the real chance may be orders of magnitude lower.", "collisions_per_site_and_s_at_10_Pa": [9400.0, 8600.0, 7900.0], "log10_chance_per_collision_if_the_way_in_is_free": {"rev-vdW-DF2": [0.0, 0.0, 0.0], "r²SCAN+rVV10": [0.0, 0.0, 0.0], "optB88-vdW": [0.0, 0.0, 0.0], "RPBE": [-16.1, -14.2, -12.8], "range": [16.1, 14.2, 12.8], "range_without_RPBE": [0.0, 0.0, 0.0]}}}, "in_rev-vdW-DF2": {"apart": {"(CH3)3CNH2*": "N to 1 Ir", "H*": "H to 1 Ir"}, "along_the_path": {"before": {"eV_against_the_top_on_the_structures_mesh": -0.59, "parting_C10–H11_Å": 1.12, "bonded": "N to 1 Ir"}, "top": {"eV_against_the_top_on_the_structures_mesh": 0.0, "parting_C10–H11_Å": 1.52, "bonded": "C to 1 Ir; H to 1 Ir; N to 1 Ir"}, "after": {"eV_against_the_top_on_the_structures_mesh": -0.44, "parting_C10–H11_Å": 2.36, "bonded": "C to 1 Ir; H to 2 Ir; N to 1 Ir"}}, "at_the_top": {"bonds_to_the_slab_Å": {"C10–Ir(s)": [2.28], "H11–Ir(s)": [1.63], "N14–Ir(s)": [2.14]}, "own_bonds_Å": {"C1–C5": 1.52, "C5–C6": 1.54, "C5–C10": 1.52, "C5–N14": 1.51}, "bader_charge_e": 0.41, "bader_charges_e": {"C1": 0.0, "C5": 0.31, "C6": 0.01, "C10": -0.12, "N14": -0.95}, "work_function_eV": {"the_layer_alone": 6.14, "with_it": 5.45}, "wavenumbers_cm-1": "793i 95 116 128 177 208 241 250 273 360 372 405 429 541 594 709 748 774 878 901 939 983 1060 1091 1111 1180 1211 1247 1326 1349 1370 1383 1389 1419 1441 1450 1580 2030 2767 2947 2969 2975 3013 3015 3024 3034 3144 3342", "to_the_nearest_spectators_Å": ["H15–O(l) 1.84", "H12–F(l) 2.22", "H13–O(l) 2.41"], "structure_Å": "C1 0.00 0.00 3.10; H2 -0.68 0.63 3.69; H3 -0.50 -0.19 2.13; H4 0.10 -0.98 3.60; C5 1.35 0.68 2.93; C6 2.01 0.84 4.32; H7 2.15 -0.15 4.79; H8 2.99 1.33 4.24; H9 1.37 1.44 4.98; C10 1.26 2.07 2.31; H11 0.00 2.23 1.48; H12 0.67 2.71 2.97; H13 2.24 2.56 2.24; N14 2.27 -0.19 2.11; H15 3.25 0.09 2.30; H16 2.18 -1.16 2.42; Ir(s) 0.82 2.16 0.07; Ir(s) 2.17 -0.20 -0.03; O(l) 5.01 0.38 1.87; F(l) -0.54 4.57 2.94; O(l) 2.59 4.91 1.86"}}, "notes": ["Some of the clean face's values are from a cell of another width.", "In RPBE the reactant lies above the free molecule at this structure, so barriers and rates from that state mean little there."], "doubts": ["The barrier to getting through the layer from the gas has no estimate here, and may be what limits this step."], "run_times": ["a search for a fragment's layers with the learned potential PET-MAD (234 atoms): 5,997 s on 16 vCPUs (AMD EPYC).", "anneals by molecular dynamics, and relaxations with a learned potential, and not DFT (192 atoms): 169 s on one shared H100.", "relaxations with a learned potential, and not DFT (192 atoms): 3 s on one shared H100.", "rev-vdW-DF2 relaxation of a slab in our DFT code, 4 runs (192 atoms): 476 to 725 s each on 16 vCPUs (AMD EPYC).", "a run of our DFT code that needed more memory, 2 runs (192 atoms): 425 to 481 s each on 16 vCPUs (AMD EPYC).", "a run of our DFT code that needed more memory (192 atoms): 1,212 s on 32 vCPUs (AMD EPYC).", "rev-vdW-DF2 single point on a slab in our DFT code, with a search for lower electronic states (192 atoms): 1,584 s on 60 vCPUs (Intel Xeon).", "a search for a fragment's poses with the learned potential PET-MAD (166 atoms): 1,036 s on 16 vCPUs (AMD EPYC).", "a search for a step's saddles with the learned potential PET-MAD, 2 runs (166 to 208 atoms): 1,747 to 1,853 s each on 16 vCPUs (AMD EPYC, Intel Xeon).", "a search for a fragment's poses among spectators with the learned potential PET-MAD (208 atoms): 1,485 s on 16 vCPUs (AMD EPYC).", "rev-vdW-DF2 search for a saddle and its ends in our DFT code, with the learned potential PET-MAD choosing the steps (208 atoms): 2,639 s on 16 vCPUs (AMD EPYC).", "rev-vdW-DF2 single point on a slab in our DFT code, with a search for lower electronic states, 2 runs (192 to 208 atoms): 772 to 1,171 s each on 32 vCPUs (AMD EPYC).", "r²SCAN+rVV10 single point on a slab in our DFT code, with a search for lower electronic states (192 atoms): 1,039 s on 16 vCPUs (AMD EPYC).", "optB88-vdW single point on a slab in our DFT code, with a search for lower electronic states (192 atoms): 357 s on 16 vCPUs (AMD EPYC).", "RPBE single point on a slab in our DFT code, with a search for lower electronic states (192 atoms): 304 s on 16 vCPUs (AMD EPYC).", "rev-vdW-DF2 single point on a slab in our DFT code, with a search for lower electronic states (192 atoms): 203 s on 16 vCPUs (AMD EPYC).", "r²SCAN+rVV10 single point on a slab in our DFT code, with a search for lower electronic states (208 atoms): 478 s on 32 vCPUs (AMD EPYC).", "optB88-vdW single point on a slab in our DFT code, with a search for lower electronic states (208 atoms): 158 s on 32 vCPUs (AMD EPYC).", "RPBE single point on a slab in our DFT code, with a search for lower electronic states (208 atoms): 113 s on 32 vCPUs (AMD EPYC).", "rev-vdW-DF2 force constants of an adsorbate by finite differences in our DFT code, 3 runs (208 atoms): 1,884 to 3,230 s each on 16 vCPUs (AMD EPYC, Intel Xeon)."]}